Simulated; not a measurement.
{"step": "Ni(dmap)2* → Ni(CH3N(CH3)CH2C(CH3)O)(dmap)* + H*", "abbreviations": {"dmap": "1-dimethylamino-2-propoxide, C5H12NO"}, "face": "NiSi(111)", "about": "Part of a network of reactions for the thermal atomic layer deposition of NiSi on itself. The slab was cut from the crystal at rev-vdW-DF2's lattice (a = 5.156, b = 3.364, c = 5.600 Å), and is 8.2 Å thick, with its lowest 57% of atoms held and Ni and Si outermost. In rev-vdW-DF2 it had the lowest surface energy, by only 1 to 3%, of 39 endings of 9 low-index faces that aren't polar, each in its smallest cell, at chemical potentials midway between those of the film's equilibria with its two neighbouring solids. In rev-vdW-DF2's tests of this slab with Cl, CO and an adatom, a finer k-mesh than the energies' moved an energy of adsorption by up to 0.01 eV (0.8%), a wider cell (where the site was the same) by 0.009 eV (0.7%), and more held layers by 0.03 eV (2.3%), where the percentages are of those energies' mean size.", "method": "Plane-wave PAW DFT in our DFT code. rev-vdW-DF2 made the structures and vibrations, from starts that learned potentials proposed, and r²SCAN+rVV10, optB88-vdW and RPBE are single points on those structures. optB88-vdW is close kin to rev-vdW-DF2, so their agreement shows little, and RPBE has no dispersion, so it binds large fragments too weakly. A star marks what is adsorbed. Each fragment is alone in its cell on a clean face, where a film that grows is crowded and rough. Energies are electronic, with no zero-point energy unless they say so. The slab is Ni56Si64, with its lowest 68 atoms held, in a cell of 1.54 nm² by 27.5 Å, with a dipole correction. Its k-mesh is 2×2 shifted for structures and 3×3 shifted for energies, which are extrapolated from a Gaussian smearing of 0.2 eV. Each energy had a search for lower electronic states. rev-vdW-DF2's also tested for a magnet, and the other methods have spin only where it found one. Wavenumbers are with the slab held still, so by the reduced mass the stretch of a bond to one of its atoms is too low, by up to about half where that atom is much the lighter. Reactants and products are each at their lowest found, and apart, from runs that aren't among those timed here. For a metal complex that any cycle doses, a whole silane, H2, O2, O3 and N2O, that is only among the forms in which it lands from the gas. Free molecules and solids were relaxed in rev-vdW-DF2 too, in cells and meshes of their own, and each method has one cutoff for them and the slab. Atoms count as bonded within 1.22 times the sum of their covalent radii plus 0.1 Å, and hollows of different stacking aren't told apart.", "search": "The learned potential PET-MAD began 18 scans and 40 guesses with the bonds half made, and refined the lowest, which it also tried at 24 other places. Another learned potential climbed from 32 copies of the lowest tops. A second search began from a low pose of Ni(dmap)2* that DFT had relaxed, and DFT also tried pulling that apart. DFT tried 7 of the lowest paths, and a lower one may exist. Moves between sites and conformers are taken to be faster than the step. One calculator jumped between all these structures, which is the likely cause of any warning on its trajectory's energy.", "known_errors": ["Against 15 barriers of small molecules on Ru, Rh, Ir and NiAl, derived from measurements (three are those of functionals that match molecular beams, one of them RPBE), the mean absolute error was 0.41 eV (46% of the mean size) in rev-vdW-DF2, 0.50 (55%) in r²SCAN+rVV10, 0.35 (39%) in optB88-vdW and 0.16 (18%) in RPBE. On average rev-vdW-DF2 put the 7 from the gas 0.56 eV (77%) too low, the 5 splittings on the surface 0.29 eV (31%) too low and the 3 recombinations 0.28 eV (22%) too high. In rev-vdW-DF2, 29 differences between them of over 0.2 eV (0.87 on average) were 58% off, and 86% had the right sign. So rev-vdW-DF2 missed our pass mark (0.2 eV and 25%, with differences under 50% off and 85% right in sign). RPBE met it. Trends between faces are barely tested. No measured case had a halogen, a precursor or a large ligand, or was on Mo or a silicide.", "In all 26 whole reactions that were checked against tabulated enthalpies (of metal halides, carbonyls and RuO₄), all four methods put the way from the gaseous precursor to the film too far uphill, by a mean 1.6 to 1.9 eV a molecule (47% to 57% of the mean size). Their spread doesn't show this error, and how it's shared among the steps is unknown.", "A random 162 steps were searched again on PET-MAD alone, about three times as hard and from another seed. In rev-vdW-DF2 its top was over 0.1 eV lower (about 14% of a typical barrier) in 24, and that much higher in 11. Only 10 of the lower ones were converged saddles that lead to the products, and those were at most 0.5 eV lower.", "As a test of the program alone, VASP made r²SCAN+rVV10 single points on the same structures for 1099 steps of smaller fragments without spin. Its barriers differed from our DFT code's by a mean 0.004 eV (0.6% of their mean size), and by at most 0.03."], "outcome": "The top is a saddle that was converged on DFT's forces, with a negative curvature along its mode. DFT relaxations from its two sides gave the structures before and after it. Those could stop at 0.05 eV/Å, so either may be a shelf and no true minimum.", "top_above_the_reactants_eV": {"rev-vdW-DF2": 1.87, "r²SCAN+rVV10": 1.96, "optB88-vdW": 1.97, "RPBE": 2.04, "range": "0.17 eV, 9% of their mean size (0.10 eV without RPBE)"}, "top_above_the_free_molecule_eV": {"rev-vdW-DF2": -2.84, "r²SCAN+rVV10": -3.11, "optB88-vdW": -2.9, "RPBE": -0.68, "range": "2.43 eV, 102% of their mean size (0.27 eV without RPBE)", "signs": "agree"}, "reaction_energy_eV": {"rev-vdW-DF2": 0.36, "r²SCAN+rVV10": 0.34, "optB88-vdW": 0.38, "RPBE": 1.0, "range": "0.66 eV, 127% of their mean size (0.04 eV without RPBE)", "signs": "agree"}, "rates": {"about": "By transition-state theory, at kT/h over the highest in free energy of the top and the two sides, with no tunnelling, diffusion or count of equivalent paths. Where two fragments meet, a constant is per site, and is to be multiplied by both coverages. The adsorbate's atoms vibrate harmonically on a rigid slab, with imaginary modes and those under 50 cm⁻¹ raised to that, which understates the entropy of what is loosely bound.", "°C": [200, 300, 400], "forward": {"rev-vdW-DF2_zero_point_change_to_the_top_eV": -0.18, "rev-vdW-DF2_prefactor_over_the_top_at_300_°C_per_s": "2.3e+12", "log10_rate_constant_per_s": {"rev-vdW-DF2": [-5.7, -2.5, -0.2], "r²SCAN+rVV10": [-6.6, -3.3, -0.9], "optB88-vdW": [-6.7, -3.4, -1.0], "RPBE": [-7.5, -4.0, -1.5], "range": [1.8, 1.5, 1.3], "range_without_RPBE": [1.0, 0.9, 0.8]}}, "backward": {"rev-vdW-DF2_zero_point_change_to_the_top_eV": -0.09, "rev-vdW-DF2_prefactor_over_the_top_at_300_°C_per_s": "2.8e+14", "log10_rate_constant_per_s": {"rev-vdW-DF2": [-0.8, 2.0, 3.9], "r²SCAN+rVV10": [-1.9, 1.0, 3.1], "optB88-vdW": [-1.6, 1.3, 3.3], "RPBE": [4.2, 6.1, 7.4], "range": [6.1, 5.1, 4.3], "range_without_RPBE": [1.1, 1.0, 0.8]}}, "from_the_gas": {"about": "Of an ideal gas that is trapped at every collision, and then either leaves or takes this step, on 15 sites a nm².", "collisions_per_site_and_s_at_10_Pa": [5000.0, 4500.0, 4200.0], "log10_chance_per_collision": {"rev-vdW-DF2": [0.0, 0.0, 0.0], "r²SCAN+rVV10": [0.0, 0.0, 0.0], "optB88-vdW": [0.0, 0.0, 0.0], "RPBE": [0.0, 0.0, 0.0], "range": [0.0, 0.0, 0.0], "range_without_RPBE": [0.0, 0.0, 0.0]}}}, "in_rev-vdW-DF2": {"apart": {"Ni(dmap)2*": "Ni to 2 Ni and 3 Si; O to 1 Si (×2)", "Ni(CH3N(CH3)CH2C(CH3)O)(dmap)*": "Ni to 1 Ni and 3 Si; O to 1 Si (×2); N to 1 Si; C to 1 Si", "H*": "H to 1 Si"}, "along_the_path": {"before": {"eV_against_the_top_on_the_structures_mesh": -1.76, "parting_C25–H26_Å": 1.11, "bonded": "Ni to 2 Ni and 3 Si; O to 1 Si (×2)"}, "top": {"eV_against_the_top_on_the_structures_mesh": 0.0, "parting_C25–H26_Å": 1.62, "bonded": "Ni to 2 Ni and 3 Si; O to 1 Si (×2); C to 1 Si; H to 1 Ni and 1 Si"}, "after": {"eV_against_the_top_on_the_structures_mesh": -1.09, "parting_C25–H26_Å": 3.27, "bonded": "Ni to 2 Ni and 3 Si; O to 1 Si (×2); C to 1 Si; H to 1 Ni and 1 Si"}}, "at_the_top": {"bonds_to_the_slab_Å": {"Ni1–Si(s)": [2.16, 2.24, 2.48], "Ni1–Ni(s)": [2.67, 2.71], "O8–Si(s)": [1.7], "C25–Si(s)": [2.43], "H26–Ni(s)": [1.66], "H26–Si(s)": [1.74], "O27–Si(s)": [1.7]}, "own_bonds_Å": {"C2–C6": 1.52, "Ni1–O8": 2.16, "C6–O8": 1.45, "C6–C9": 1.53, "C9–N12": 1.45, "N12–C13": 1.46, "N12–C17": 1.46, "C21–C25": 1.52, "C25–O27": 1.41, "C25–C28": 1.53, "Ni1–N31": 2.07, "C28–N31": 1.5, "N31–C32": 1.48, "N31–C36": 1.49}, "bader_charge_e": -1.91, "bader_charges_e": {"Ni1": -0.04, "C2": 0.02, "C6": 0.45, "O8": -1.33, "C9": 0.35, "N12": -0.95, "C13": 0.34, "C17": 0.32, "C21": 0.02, "C25": 0.32, "O27": -1.32, "C28": 0.29, "N31": -0.92, "C32": 0.29, "C36": 0.28}, "work_function_eV": {"clean": 4.92, "with_it": 3.71}, "d_band_centre_of_the_bonded_atoms_when_clean_eV": -2.04, "largest_move_of_a_slab_atom_Å": 0.55, "wavenumbers_cm-1": "766i 34 43 59 83 86 102 106 116 145 153 161 167 177 195 208 213 216 226 232 252 257 267 279 296 308 320 321 339 382 391 402 435 459 480 492 511 537 610 622 791 825 837 848 890 896 914 914 933 961 1004 1014 1019 1032 1038 1071 1073 1083 1084 1111 1135 1142 1158 1169 1189 1211 1248 1257 1267 1298 1325 1337 1350 1351 1361 1388 1391 1392 1404 1411 1420 1421 1423 1425 1427 1430 1431 1434 1434 1441 1443 1450 1459 1466 2772 2805 2815 2826 2889 2896 2903 2918 2930 2959 2965 2966 2970 2991 2994 3000 3007 3009 3009 3014 3027 3033 3066", "structure_Å": "Ni1 0.00 0.00 1.05; C2 2.98 1.97 3.03; H3 3.76 2.25 3.75; H4 3.09 2.60 2.14; H5 1.99 2.17 3.48; C6 3.10 0.49 2.66; H7 4.06 0.32 2.14; O8 2.05 0.15 1.72; C9 3.04 -0.39 3.92; H10 3.99 -0.21 4.47; H11 2.24 -0.03 4.58; N12 2.82 -1.81 3.67; C13 2.51 -2.51 4.91; H14 1.63 -2.07 5.40; H15 3.36 -2.48 5.63; H16 2.29 -3.56 4.68; C17 3.94 -2.43 2.99; H18 4.87 -2.41 3.60; H19 4.15 -1.92 2.04; H20 3.70 -3.48 2.76; C21 -1.64 -3.23 2.94; H22 -1.81 -4.25 2.55; H23 -0.55 -3.08 3.00; H24 -2.07 -3.17 3.96; C25 -2.30 -2.22 2.02; H26 -1.50 -2.92 0.80; O27 -3.56 -2.68 1.59; C28 -2.46 -0.81 2.58; H29 -2.94 -0.87 3.58; H30 -3.17 -0.27 1.92; N31 -1.24 0.04 2.71; C32 -0.39 -0.41 3.84; H33 -1.01 -0.63 4.73; H34 0.21 -1.28 3.56; H35 0.30 0.41 4.08; C36 -1.70 1.42 3.01; H37 -0.83 2.09 3.09; H38 -2.34 1.78 2.20; H39 -2.26 1.43 3.96; Ni(s) 0.62 0.15 -1.55; Si(s) -0.52 1.72 -0.29; Si(s) -1.25 -1.40 -0.01; Ni(s) 0.93 -2.17 -0.27; Si(s) 2.26 -0.18 0.06; Ni(s) -1.41 -3.61 -0.71; Si(s) -3.61 -3.29 -0.01"}}, "notes": ["Whatever has over nine atoms other than H is in a wider cell than the rest. Each energy is taken against its own cell's clean slab."], "run_times": ["a search for a fragment's poses with the learned potential PET-MAD (159 atoms): 4,550 s on 16 vCPUs (Intel Xeon).", "a search for a step's saddles with the learned potential PET-MAD, 2 runs (159 atoms): 2,909 to 4,275 s each on 16 vCPUs (AMD EPYC).", "rev-vdW-DF2 search for a saddle and its ends in our DFT code, with the learned potential PET-MAD choosing the steps, 4 runs (159 atoms): 3,343 to 11,347 s each on 16 vCPUs (AMD EPYC, Intel Xeon).", "rev-vdW-DF2 relaxation of a slab in our DFT code (120 atoms): 55 s on 16 vCPUs (AMD EPYC).", "rev-vdW-DF2 single point on a slab in our DFT code, with a search for lower electronic states, 3 runs (120 to 159 atoms): 36 to 763 s each on 16 vCPUs (AMD EPYC, Intel Xeon).", "r²SCAN+rVV10 single point on a slab in our DFT code, with a search for lower electronic states, 2 runs (120 to 159 atoms): 214 to 291 s each on 16 vCPUs (AMD EPYC).", "optB88-vdW single point on a slab in our DFT code, with a search for lower electronic states, 2 runs (120 to 159 atoms): 69 to 123 s each on 16 vCPUs (AMD EPYC).", "RPBE single point on a slab in our DFT code, with a search for lower electronic states, 2 runs (120 to 159 atoms): 54 to 91 s each on 16 vCPUs (AMD EPYC, Intel Xeon).", "searches for saddles and their ends with a learned potential, and not DFT (159 atoms): 24 s on one shared H100.", "rev-vdW-DF2 force constants of an adsorbate by finite differences in our DFT code, 7 runs (159 atoms): 826 to 4,383 s each on 16 vCPUs (AMD EPYC, Intel Xeon)."]}